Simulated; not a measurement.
{"formula": "NiPdIn2", "space_group": "P4/mmm", "property": "relaxed structure and formation energy", "method": {"name": "r²SCAN", "program": "dft", "known_error": "On alloys and other crystals with few anions or none in our tests, it missed measured formation enthalpies by 0.05 eV per atom and volumes by 1.5% on average. Its competing phases and elements may have used any of our builds. Put on one zero, their energies agreed within 0.13 meV per atom in nine of ten, but about one magnetic run in fifty ended in another state."}, "notes": ["A learned potential took the relaxation's first steps, and DFT finished it. No distortion of lower symmetry was looked for, except any that an order of spins or orbitals brings, so the crystal may be unstable against one.", "The hull is built from a list of measured and predicted phases of these elements, in the same method. Most of those were relaxed by a learned potential and then loosely by DFT, which in a few left the potential's cell as it was.", "In our tests the cohesive energies of 22 transition metals missed by 0.4 eV per atom on average, and a compound carries its elements' errors in proportion.", "The states at the Fermi level are averaged over about 0.1 eV.", "Our list of phases has no other structure of this formula, so none was compared."], "structure": {"cell": {"a": 3.164, "c": 6.501}, "sites": [["Ni", "1a", 0, 0, 0], ["Pd", "1b", 0, 0, 0.5], ["In", "2h", 0.5, 0.5, 0.2356]], "relaxed_in": "r²SCAN", "before_relaxation": {"source": "a calculated one from the Alexandria database", "space_group": "P4/mmm", "cell": {"a": 3.207, "c": 6.565}, "sites": [["Ni", "1a", 0, 0, 0], ["Pd", "1b", 0, 0, 0.5], ["In", "2h", 0.5, 0.5, 0.236]]}}, "values": {"formation_energy_eV_per_atom": -0.336, "energy_above_hull_meV_per_atom": 67, "cohesive_energy_eV_per_atom": 3.72, "band_gap_eV": 0.0, "states_at_fermi_level_per_eV_per_atom": 0.36, "unenhanced_sommerfeld_coefficient_mJ_per_K2_per_mol_of_atoms": 0.86, "density_g_per_cm3": 10.07, "volume_Å3_per_atom": 16.27, "magnetic_order": "none", "dimensions_of_bonding": 3, "is_polar": false, "nearest_neighbours_Å": {"Ni–In": 2.71, "Pd–In": 2.82}, "neighbours": {"Ni": "8 In at 2.71 Å, 4 Ni at 3.16 Å and 2 Pd at 3.25 Å", "Pd": "8 In at 2.82 Å, 4 Pd at 3.16 Å and 2 Ni at 3.25 Å", "In": "4 Ni at 2.71 Å, 4 Pd at 2.82 Å and 5 In (1 at 3.06 and 4 at 3.16 Å)"}, "lowest_mixture_of_other_formulas": [{"formula": "Pd2In3", "space_group": "P-3m1", "share_of_atoms": 0.625, "formation_energy_eV_per_atom": -0.556, "structure_is_from": "the Materials Project"}, {"formula": "NiIn", "space_group": "P6/mmm", "share_of_atoms": 0.25, "formation_energy_eV_per_atom": -0.222, "structure_is_from": "the Materials Project"}, {"formula": "Ni", "share_of_atoms": 0.125}], "energy_above_that_mixture_meV_per_atom": 67}, "notes_on_the_results": {"notes": ["The formation energy is relative to ferromagnetic fcc Ni, fcc Pd (ferromagnetic in r²SCAN, unlike the real metal; the moments lower that metal by about 10 meV per Pd atom) and tetragonal In.", "No lower state came from starting with parallel or opposed spins."]}, "run_times": {"relaxation_and_ground_state": ["The learned potential PET-OMat, first guess at the structure, which DFT may not use (4 atoms): 7 s on 4 vCPUs (AMD EPYC).", "r²SCAN single point, 10 runs: from 5 s (4 atoms, 512 k-points, light settings) to 41 s (8 atoms, 256 k-points, spin-polarised, light settings) on 4 vCPUs (Intel Xeon), summing to 2.6 min.", "r²SCAN relaxation (4 atoms, 512 k-points, 5 steps): 18 s on 4 vCPUs (Intel Xeon).", "r²SCAN relaxation (4 atoms, 3,150 k-points, 6 steps): 16 s on 16 vCPUs (Intel Xeon).", "r²SCAN single point with band energies (4 atoms, 648 k-points, bands at 306 k-points): 16 s on 4 vCPUs (Intel Xeon).", "Together these used 18 vCPU-minutes."]}}